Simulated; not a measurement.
{"formula": "Ti9Zn2Al", "space_group": "P4/mmm", "property": "plasma frequency and Fermi velocity", "method": {"name": "r²SCAN", "program": "The DFT code and BoltzTraP2 26.3.1", "known_error": "In our tests on 28 metals, its plasma frequencies missed the measured ones by 13% in the median and were mostly too high, most of all in the magnets Fe and FeSn, at 1.7 and 2.6 times the measured."}, "notes": ["BoltzTraP2 interpolated the bands from 1252 irreducible k-points. The sums over the Fermi surface are at 300 K, without spin–orbit coupling. The plasma frequency is Drude's, unscreened. All electrons are taken to have one mean free path λ, which isn't calculated. Correlations that make electrons heavier are left out.", "These are the figures of the magnetic order that is given, and can change much with that order."], "caution": "The crystal's structure or ground state is in some doubt; see the notes after the results.", "structure": {"cell": {"a": 4.025, "c": 12.034}, "sites": [["Ti", "1a", 0, 0, 0], ["Ti", "2e", 0, 0.5, 0.5], ["Ti", "2g", 0, 0, 0.336], ["Ti", "4i", 0, 0.5, 0.1678], ["Zn", "2h", 0.5, 0.5, 0.3348], ["Al", "1c", 0.5, 0.5, 0]], "relaxed_in": "r²SCAN", "starting_structure": "a calculated one from the Alexandria database"}, "values": {"plasma_frequency_eV": 2.62, "rms_fermi_velocity_1e5_m_per_s": 2.09, "resistivity_times_mean_free_path_1e-16_ohm_m2": 16.3, "lowest_plasma_frequency_eV": 2.56, "highest_plasma_frequency_eV": 2.73, "resistivity_times_mean_free_path_along_best_axis_1e-16_ohm_m2": 16.1, "resistivity_times_mean_free_path_along_worst_axis_1e-16_ohm_m2": 16.3}, "ground_state": {"method": "r²SCAN", "program": "dft", "energy_above_hull_meV_per_atom": 24, "magnetic_order": "antiferromagnetic"}, "notes_on_the_results": {"notes": ["The plasma frequency is 2.56 eV in the ab plane and 2.73 along c, with a root mean square of 2.62. On their own k-mesh, these sums have 0.98 states per eV and atom at the Fermi level.", "The resistivity times λ is 16.3 × 10⁻¹⁶ Ω m² in the ab plane and 16.1 along c, with a harmonic mean of 16.3.", "The remaining notes are on the crystal's structure and ground state.", "DFT often gives a metal weak moments that the real one lacks, so this one's may not be real."]}, "run_times": {"this_property": ["r²SCAN single point with band energies, 8 runs (12 atoms, 432 k-points, spin-polarised): from 30 s (bands at 82 k-points) to 62 s (bands at 626 k-points) on 16 vCPUs (AMD EPYC), summing to 6.5 min.", "BoltzTraP2, band interpolation and Boltzmann transport, 4 runs (12 atoms, 18 bands): from 4 s (82 irreducible k-points) to 15 s (1,252 irreducible k-points) on 4 vCPUs (AMD EPYC), summing to 31 s.", "Together these used 1.8 vCPU-hours."]}}